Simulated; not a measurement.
{"material": "amorphous SiO₂/largely crystalline HfO₂ with an oxide layer of Pm", "family": "dipole layers between amorphous silica and largely crystalline hafnia", "design": {"dopant": "Pm", "codopant": null, "share": 50}, "added_cations_1e14_per_cm2": {"Pm": 7.26}, "method": "Learned potentials made this structure. NEP89 quenched the two films, and PET-MAD relaxed them, and then, with every mass set to 25 u, melted the middle of the stack at 5000 K, held it at 3200 K for 4.5 ps, cooled it to 1400 K in 9 ps and then to 100 K, and relaxed it. r²SCAN in our DFT code at 500 eV (PAW, Γ point, dipole correction) then relaxed it for up to 12 steps, towards 0.12 eV/Å. Atoms tagged 0 stayed where the potentials put them, and those tagged 2 moved as one body. The undoped stacks' and crystalline oxides' values were calculated beforehand in our DFT code, with the same PAW files. A threshold shift is the vacuum step of a blank, which is the same stack with a layer of HfO₂, less this stack's. The learned potential is poor for open 4f shells, so it melted La in place of Pm, and only the DFT relaxation tells the two apart. There Pm is trivalent, with its 4f electrons held in the core, so their levels are left out of the gap.", "check_against_measurements": "This method missed its check: for six elements, differences between mean shifts were 0.32 V off, where 0.25 was allowed and predicting no change gives 0.44. That supports a large change's direction, and not its size. The other quantities are unchecked. No measured shift was compared for Pm.", "limits": "There is no silicon channel, gate metal or fixed charge, and the layer was put at the interface by hand. The potentials have no explicit long-range electrostatics. PET-MAD's energies favour large dipoles more than r²SCAN's do, so it probably exaggerates differences between layers. The slab's free faces can set its gap. The melt's height is fixed by an assumed volume for each oxide, which the added thickness mostly repeats.", "note": "This is one small glass. Its step scatters from glass to glass by 0.6 to 1.2 V, depending on the layer, so only the mean of many is a prediction. A state's shares are as our DFT code divides it among the atoms, and another division would give other shares.", "caution": "Some of these results are doubtful; see the notes after them.", "zero_of_the_shifts": "The blank only adds HfO₂ to HfO₂, which should shift nothing, yet its vacuum step lies 0.26 ± 0.05 V from that of the stack with no layer, for an unknown cause. So the zero of these shifts is unsure by about that much, and those from the blank were mostly more negative than the measured ones.", "threshold_shift_of_all_cells_V": {"mean": -0.532, "standard_error": 0.08, "cells": 127, "mean_from_the_stack_with_no_layer": -0.267}, "r2SCAN": {"vacuum_step_hafnia_less_silica_eV": -0.921, "slab_gap_eV": 3.999, "highest_filled_state_shares": {"O": 0.93, "Si": 0.01, "Hf": 0.0, "Pm": 0.05}, "lowest_empty_state_shares": {"O": 0.53, "Si": 0.03, "Hf": 0.34, "Pm": 0.09}, "threshold_shift_V": -0.224, "largest_force_left_eV_per_angstrom": 0.061, "dopants": {"Pm": {"effective_coordination_number": 5.75, "oxygen_bond_angstrom": 2.397, "share_of_its_oxygens_on_Si": 0.48, "share_of_its_oxygens_on_Hf": 0.59}}, "Si_O_Si_bridges": 39, "oxygens_on_one_Si": 18, "O_O_bonds": 0}, "structure_from_the_learned_potentials": {"cell_angstrom": [10.5, 10.5, 29.0], "elements": "O O O O O O O O O Si O O Si Si O Si Si Si O O O O O O O Si O O O O O Si O O O O O O O O O O Si Si Si O Si O O O Si O O O Si Si O O Si Si Si O Si O Si Si O O Si O Si Si O Hf O O Hf Hf Hf O O Hf Hf O O O O Hf O O O O Hf Hf Hf Hf Hf O O O O Hf Hf O O O Hf O Hf O O O Hf Hf O O Hf O O Hf O Hf O O O Hf Hf O O O O O O Hf O O O O O O O O O O Pm Pm O Pm O Pm O O Pm Pm O O O Pm O O O O Pm O", "tags": "01101110110101000101001000100111001000011100110111111101000100000100111121112212122111121122111111222112222212221121222222121221111122122212111111111111111111111111", "positions_angstrom": [[2.528, 2.356, 7.635], [2.87, 8.667, 10.414], [8.869, 10.046, 10.768], [9.384, 2.866, 5.362], [0.324, 5.628, 13.306], [10.392, 3.271, 11.686], [8.989, 10.135, 13.592], [5.701, 1.542, 8.02], [4.55, 1.892, 10.269], [1.678, 7.716, 9.86], [9.777, 0.232, 5.632], [1.697, 6.396, 10.842], [1.121, 2.605, 8.409], [9.149, 0.338, 12.163], [4.651, 5.591, 5.093], [5.046, 5.304, 8.247], [5.757, 1.38, 6.408], [9.214, 8.995, 9.562], [10.267, 6.33, 7.448], [8.027, 1.614, 12.235], [6.161, 8.542, 7.75], [0.676, 4.146, 8.253], [4.741, 7.871, 12.324], [8.3, 8.687, 6.081], [2.06, 7.514, 8.233], [2.782, 2.344, 6.017], [4.004, 10.45, 11.929], [6.246, 7.569, 5.307], [6.214, 5.723, 7.215], [4.135, 4.822, 16.004], [0.143, 8.293, 9.933], [1.587, 6.323, 12.531], [2.756, 3.814, 5.329], [6.211, 10.37, 5.933], [5.214, 2.308, 12.679], [10.495, 1.789, 7.568], [9.468, 9.701, 8.087], [2.093, 6.323, 5.924], [4.251, 1.66, 5.794], [5.498, 9.06, 10.2], [1.232, 1.993, 9.877], [7.888, 7.991, 9.545], [6.706, 8.83, 6.253], [8.045, 3.649, 5.949], [4.237, 8.981, 11.259], [2.542, 2.171, 12.088], [3.29, 5.213, 5.911], [8.321, 7.403, 13.321], [0.222, 0.8, 12.074], [5.338, 6.573, 9.37], [4.042, 1.547, 11.758], [5.323, 4.046, 9.205], [0.121, 7.748, 17.033], [1.592, 7.843, 13.094], [1.117, 7.121, 6.962], [6.67, 1.648, 13.259], [1.428, 1.684, 5.368], [7.371, 4.934, 5.121], [9.78, 4.975, 8.214], [0.992, 2.107, 11.478], [6.162, 5.963, 5.61], [6.855, 2.518, 5.972], [9.676, 9.382, 6.516], [8.59, 4.231, 7.389], [10.389, 1.69, 5.936], [6.263, 8.008, 9.246], [3.717, 4.89, 7.441], [0.492, 8.458, 6.271], [9.482, 6.594, 16.788], [9.164, 5.059, 9.692], [5.747, 2.459, 9.336], [5.451, 5.782, 15.787], [3.636, 9.1, 23.907], [3.702, 4.184, 18.113], [8.483, 2.943, 17.781], [5.27, 0.394, 18.132], [1.887, 2.699, 23.477], [1.888, 7.948, 23.475], [1.816, 1.055, 16.284], [7.139, 6.659, 23.844], [5.149, 7.369, 16.116], [3.636, 5.284, 22.377], [5.387, 7.947, 23.476], [0.287, 2.622, 19.536], [3.454, 2.756, 19.557], [7.136, 2.526, 14.546], [7.197, 5.826, 20.132], [0.14, 0.034, 22.376], [7.096, 10.334, 16.368], [6.185, 0.217, 13.75], [0.135, 3.85, 23.901], [5.386, 9.414, 22.088], [1.867, 1.416, 19.833], [5.292, 1.671, 19.743], [5.197, 6.786, 19.813], [10.492, 9.476, 18.341], [7.148, 4.364, 18.354], [8.65, 8.55, 18.873], [0.138, 6.66, 23.843], [3.638, 1.41, 23.85], [1.888, 4.163, 22.085], [7.157, 9.84, 18.343], [8.528, 3.64, 10.911], [8.889, 9.418, 22.084], [1.889, 1.437, 21.895], [8.89, 6.689, 21.889], [8.887, 2.697, 23.47], [0.138, 9.102, 23.901], [8.937, 1.915, 19.653], [7.134, 3.848, 23.896], [5.384, 1.435, 21.889], [7.138, 1.408, 23.84], [9.126, 6.84, 19.855], [1.856, 6.41, 19.689], [5.387, 6.686, 21.892], [5.919, 8.32, 18.768], [5.385, 2.698, 23.47], [8.886, 4.167, 22.082], [8.893, 1.438, 21.888], [0.136, 5.283, 22.375], [1.89, 6.685, 21.892], [7.137, 0.032, 22.374], [0.165, 0.118, 20.216], [3.637, 3.851, 23.903], [2.911, 2.684, 16.833], [7.136, 5.284, 22.375], [3.637, 0.033, 22.381], [0.091, 5.49, 20.291], [3.688, 0.352, 20.318], [10.14, 5.412, 15.886], [3.613, 5.392, 20.271], [1.837, 0.156, 18.157], [1.89, 9.412, 22.083], [8.888, 7.95, 23.472], [7.084, 0.378, 20.112], [3.637, 6.658, 23.847], [0.137, 1.409, 23.847], [5.385, 4.165, 22.081], [5.294, 5.482, 18.349], [7.138, 9.1, 23.9], [6.8, 4.991, 16.338], [9.017, 0.46, 18.193], [0.185, 10.266, 16.218], [0.479, 7.922, 19.614], [8.964, 1.47, 15.946], [6.65, 8.527, 14.358], [7.153, 2.988, 19.965], [4.992, 5.582, 12.114], [7.338, 4.589, 12.063], [8.326, 5.311, 14.145], [0.634, 2.402, 15.319], [8.379, 7.332, 15.862], [1.684, 4.515, 15.23], [3.954, 8.962, 17.499], [5.883, 5.904, 14.171], [3.441, 0.133, 15.706], [2.87, 5.398, 13.024], [5.261, 1.648, 16.059], [5.535, 2.978, 17.988], [7.254, 2.519, 9.872], [2.086, 5.364, 17.976], [3.389, 7.745, 19.309], [10.295, 8.333, 14.359], [8.819, 5.858, 18.105]]}, "structure_after_r2SCAN": {"cell_angstrom": [10.5, 10.5, 29.0], "elements": "O O O O O O O O O Si O O Si Si O Si Si Si O O O O O O O Si O O O O O Si O O O O O O O O O O Si Si Si O Si O O O Si O O O Si Si O O Si Si Si O Si O Si Si O O Si O Si Si O Hf O O Hf Hf Hf O O Hf Hf O O O O Hf O O O O Hf Hf Hf Hf Hf O O O O Hf Hf O O O Hf O Hf O O O Hf Hf O O Hf O O Hf O Hf O O O Hf Hf O O O O O O Hf O O O O O O O O O O Pm Pm O Pm O Pm O O Pm Pm O O O Pm O O O O Pm O", "tags": "01101110110101000101001000100111001000011100110111111101000100000100111121112212122111121122111111222112222212221121222222121221111122122212111111111111111111111111", "positions_angstrom": [[2.528, 2.356, 7.635], [2.881, 8.66, 10.379], [8.892, 10.008, 10.724], [9.384, 2.866, 5.362], [0.375, 5.647, 13.22], [10.413, 3.248, 11.704], [9.117, 10.156, 13.542], [5.701, 1.542, 8.02], [4.576, 1.897, 10.284], [1.692, 7.701, 9.847], [9.777, 0.232, 5.632], [1.744, 6.352, 10.771], [1.121, 2.605, 8.409], [9.238, 0.306, 12.085], [4.651, 5.591, 5.093], [5.046, 5.304, 8.247], [5.757, 1.38, 6.408], [9.225, 8.947, 9.54], [10.267, 6.33, 7.448], [8.115, 1.579, 12.098], [6.161, 8.542, 7.75], [0.676, 4.146, 8.253], [4.762, 7.839, 12.262], [8.3, 8.687, 6.081], [2.06, 7.514, 8.233], [2.782, 2.344, 6.017], [3.946, 10.43, 11.898], [6.246, 7.569, 5.307], [6.214, 5.723, 7.215], [4.253, 4.745, 15.654], [0.147, 8.245, 9.91], [1.658, 6.304, 12.458], [2.756, 3.814, 5.329], [6.211, 10.37, 5.933], [5.267, 2.198, 12.702], [10.495, 1.789, 7.568], [9.468, 9.701, 8.087], [2.093, 6.323, 5.924], [4.251, 1.66, 5.794], [5.501, 9.083, 10.178], [1.286, 2.025, 9.875], [7.891, 7.957, 9.522], [6.706, 8.83, 6.253], [8.045, 3.649, 5.949], [4.238, 8.972, 11.234], [2.58, 2.185, 12.106], [3.29, 5.213, 5.911], [8.416, 7.443, 13.062], [0.304, 0.75, 11.959], [5.342, 6.569, 9.377], [4.063, 1.521, 11.76], [5.32, 4.043, 9.198], [0.345, 7.442, 16.617], [1.678, 7.83, 12.982], [1.117, 7.121, 6.962], [6.758, 1.48, 13.106], [1.428, 1.684, 5.368], [7.371, 4.934, 5.121], [9.78, 4.975, 8.214], [1.037, 2.114, 11.473], [6.162, 5.963, 5.61], [6.855, 2.518, 5.972], [9.676, 9.382, 6.516], [8.59, 4.231, 7.389], [10.389, 1.69, 5.936], [6.267, 8.013, 9.247], [3.717, 4.89, 7.441], [0.492, 8.458, 6.271], [9.675, 6.308, 16.443], [9.17, 5.043, 9.69], [5.751, 2.459, 9.329], [5.583, 5.7, 15.538], [3.793, 8.837, 23.5], [3.882, 3.932, 17.662], [8.634, 2.693, 17.413], [5.467, 0.177, 17.764], [2.044, 2.436, 23.07], [2.044, 7.685, 23.067], [2.012, 0.796, 15.863], [7.296, 6.396, 23.436], [5.31, 7.288, 15.918], [3.793, 5.021, 21.969], [5.544, 7.684, 23.068], [0.434, 2.348, 19.181], [3.611, 2.48, 19.102], [7.253, 2.207, 14.468], [7.338, 5.571, 19.738], [0.297, -0.228, 21.969], [7.236, 10.04, 15.997], [6.292, -0.003, 13.4], [0.292, 3.587, 23.493], [5.542, 9.152, 21.68], [2.032, 1.162, 19.437], [5.46, 1.457, 19.354], [5.336, 6.534, 19.411], [10.678, 9.231, 17.954], [7.315, 4.136, 17.952], [8.84, 8.3, 18.456], [0.295, 6.398, 23.436], [3.795, 1.147, 23.442], [2.044, 3.901, 21.678], [7.345, 9.581, 17.972], [8.548, 3.574, 10.864], [9.046, 9.156, 21.676], [2.046, 1.174, 21.488], [9.047, 6.426, 21.482], [9.044, 2.434, 23.063], [0.295, 8.839, 23.494], [9.069, 1.673, 19.256], [7.291, 3.585, 23.489], [5.54, 1.173, 21.482], [7.295, 1.146, 23.433], [9.293, 6.603, 19.475], [2.005, 6.106, 19.253], [5.544, 6.424, 21.484], [6.067, 8.132, 18.492], [5.542, 2.435, 23.063], [9.043, 3.904, 21.675], [9.049, 1.176, 21.48], [0.293, 5.02, 21.968], [2.046, 6.423, 21.484], [7.294, -0.231, 21.967], [0.361, -0.179, 19.799], [3.794, 3.588, 23.496], [3.147, 2.439, 16.33], [7.293, 5.021, 21.968], [3.794, -0.23, 21.973], [0.24, 5.231, 19.89], [3.854, 0.082, 19.905], [10.169, 5.022, 15.602], [3.756, 5.118, 19.854], [2.039, -0.071, 17.742], [2.047, 9.149, 21.676], [9.045, 7.688, 23.064], [7.277, 0.141, 19.722], [3.794, 6.396, 23.44], [0.294, 1.146, 23.44], [5.541, 3.902, 21.673], [5.451, 5.25, 17.942], [7.294, 8.837, 23.493], [6.955, 4.872, 15.979], [9.188, 0.218, 17.79], [0.355, 10.01, 15.856], [0.645, 7.64, 19.188], [9.145, 1.22, 15.627], [6.742, 8.411, 14.176], [7.276, 2.751, 19.585], [5.014, 5.617, 12.036], [7.34, 4.511, 11.977], [8.436, 5.362, 13.888], [0.766, 2.176, 15.014], [8.589, 7.117, 15.543], [1.742, 4.307, 15.006], [4.149, 8.843, 17.26], [6.037, 5.949, 13.942], [3.658, -0.16, 15.391], [2.922, 5.335, 12.918], [5.415, 1.33, 15.756], [5.704, 2.753, 17.565], [7.274, 2.502, 9.801], [2.185, 5.02, 17.543], [3.518, 7.44, 18.851], [10.34, 8.253, 14.169], [8.976, 5.62, 17.76]]}, "notes_on_the_results": {"known_limit": "Where our DFT code holds a lanthanide's 4f shell in the core, it uses pslibrary's PAW files with an added f projector. That projector was set by agreement with VASP, so a repeat in VASP isn't wholly independent. "}, "run_times": ["melt and quench of 2 cells with the learned potential PET-MAD, 64 runs (164 atoms): 2,072 to 5,028 s each on 4 vCPUs (AMD EPYC, Intel Xeon).", "r²SCAN relaxation in our DFT code, 128 runs (164 atoms): 156 to 1,005 s each on 16 vCPUs (AMD EPYC, Intel Xeon).", "HSE06 single point in our DFT code, 4 runs (164 atoms): 430 to 716 s each on 16 vCPUs (AMD EPYC, Intel Xeon)."]}